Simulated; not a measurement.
{"title": "The residual resistivity of Ru (hcp) with Ta on sites of Ru, 3.1 for each 100 of all its sites", "composition, at.%": {"Ru": 96.9, "Ta": 3.1}, "the perfect crystal": "Ru (hcp), P6_3/mmc (194)", "series": ["The residual resistivity of Ru (hcp) with Ta on sites of Ru", "The residual resistivity of Ru (hcp) with defects, about 3 for each 100 of all the crystal's sites", "The residual resistivity of metals with Ta on sites of the host, about 3 for each 100 of all the crystal's sites"], "method": "The Kubo–Greenwood formula, summed by our own script on the levels and velocities of plane-wave PAW DFT in VASP 6.6.1, in r²SCAN, PBEsol and LDA, all on structures that PBEsol relaxed at 400 eV on 2×2×2 k-points. Each method has one self-consistent run on each cell, on 8 other inequivalent k-points, at 400 eV, with a Gaussian smearing of 0.1 eV and the PBE PAW datasets Ru and Ta. The runs have no spin, and no moments were tried. A periodic cell conducts perfectly by itself, so each one's conductivity, as a mean over directions, was summed with an added scattering rate η of 0.1 to 0.5 eV (a Lorentzian's half width), and fitted to 1/(ρ + aη) + cη. The result is the cells' mean ρ, and the extrapolation is our own. The atoms are at rest, so it leaves out phonons, as well as grain boundaries, surfaces, spin–orbit coupling and localisation beyond the cell.", "structures found by": "Three supercells of different shapes each had 192 Ru sites. In each, 6 random Ru atoms were replaced by Ta. Each cell was shaken and relaxed on the learned potential PET-MAD, and PBEsol then relaxed its atoms and its cell. The disorder is frozen in, and wasn't annealed. We didn't calculate whether the crystal would hold so much, or would hold it in this form, so a real film may instead have other defects, clusters or a second phase.", "our tests": "We compared about 680 of our results with about 3 defects for each 100 sites, in PBEsol, with the dilute limit by another method and program, which they needn't match exactly. In hosts with ample carriers, about 530 defects with no spin gave a median of 0.99 times that limit, with four fifths between 0.78 and 1.22 times, and all between 0.3 and 2.5. Another 70 weak scatterers, whose limit is under 5 µΩ·cm, gave 0.8 to 2.3 times, and 34 that were run with spin 0.2 to 1.9. In semimetals and other hosts with few carriers, 46 gave 0.1 to 3.3 times. That leaves out the cases that we call unresolved and ten whose guests lay in another place, and no larger amount was compared. The functionals share these errors, so their spread is no bound on them.", "lab check": "This method narrowly passed its lab check on crystals. r²SCAN (or PBEsol, for three with moments) was off by a factor of 1.32 on average, where our limit for passing is 1.35, against the measured residual resistivities of 21 crystals with 2 to 26% of vacancies or solutes. It gave 0.6 to 1.3 times the measured value, but 3.5 times for one nitride whose perfect crystal is unstable. It put in the right order all ten pairs that differ only in amount, and whose measured values differ by over 20%. None had interstitials or exchanged atoms, and none was of NiAl, TiN, Ru, Mo, Rh or Ir.", "results": {"r²SCAN": {"the residual resistivity, in µΩ·cm": 8.5, "the same from each cell alone, µΩ·cm": [8.8, 8.9, 7.9], "the same from η of 0.2 to 0.6 eV, µΩ·cm": 9.4, "the same for the perfect crystal, which should give zero, µΩ·cm": 0.3, "states at the Fermi level, per eV and atom": 0.77, "the perfect crystal's states there": 0.83}, "PBEsol": {"the residual resistivity, in µΩ·cm": 8.3, "the same from each cell alone, µΩ·cm": [8.4, 8.7, 7.8], "the same from η of 0.2 to 0.6 eV, µΩ·cm": 9.2, "the same for the perfect crystal, which should give zero, µΩ·cm": 0.3, "states at the Fermi level, per eV and atom": 0.81, "the perfect crystal's states there": 0.85}, "LDA": {"the residual resistivity, in µΩ·cm": 8.3, "the same from each cell alone, µΩ·cm": [8.6, 8.5, 7.7], "the same from η of 0.2 to 0.6 eV, µΩ·cm": 9.1, "the same for the perfect crystal, which should give zero, µΩ·cm": 0.3, "states at the Fermi level, per eV and atom": 0.81, "the perfect crystal's states there": 0.86}}, "the methods' range, as % of their mean": 2, "the resistivity over the number of defects for each 100 of all the sites, µΩ·cm": {"r²SCAN": 2.7, "PBEsol": 2.7, "LDA": 2.7}, "each element's rough share of the states at the Fermi level within the atoms' spheres, in r²SCAN, %": {"Ru": 98, "Ta": 2}, "the relaxed cells, in PBEsol": {"density, g/cm³": 12.9, "the perfect crystal's density, g/cm³": 12.7, "swelling over the perfect crystal with as many sites, % by volume (unsure by 0.5 points or more)": 0.9, "the largest principal strain of any cell against the perfect crystal, at equal volumes, % (unsure by up to 2 points)": 0.1, "rms move of the atoms from their sites, Å": 0.03, "shortest and typical distance from an atom of the first element to the nearest of the second, Å": {"Ta–Ta": [2.78, 3.72], "Ta–Ru": [2.58, 2.65], "Ru–Ru": [2.58, 2.62]}}, "the first cell": {"vectors, Å": [[5.386, -9.331, -8.511], [10.773, 0.001, 8.51], [-5.387, -9.33, 8.51]], "atoms, Å": [["Ru", 1.35, -14.77, 1.06], ["Ru", 2.69, -15.54, 3.17], ["Ru", 0.01, -12.44, 1.06], ["Ru", 1.35, -13.22, 3.19], ["Ru", 0.0, -12.44, 5.3], ["Ru", 1.36, -13.22, 7.42], ["Ru", -1.34, -10.11, 5.32], ["Ru", 0.0, -10.88, 7.45], ["Ru", -2.7, -7.76, 5.33], ["Ru", -1.34, -8.54, 7.43], ["Ru", 2.7, -17.1, 1.04], ["Ru", 4.04, -17.86, 3.18], ["Ru", 4.04, -14.77, 5.31], ["Ru", 5.39, -15.54, 7.44], ["Ru", 2.7, -12.45, 1.07], ["Ru", 4.04, -13.22, 3.19], ["Ru", 2.7, -12.44, 5.32], ["Ru", 4.04, -13.21, 7.44], ["Ru", 1.35, -10.14, 1.06], ["Ru", 2.69, -10.89, 3.2], ["Ru", 1.34, -10.12, 5.33], ["Ru", 2.7, -10.89, 7.43], ["Ru", 1.35, -10.1, 9.54], ["Ru", 2.73, -10.87, 11.66], ["Ru", 1.36, -8.56, 3.22], ["Ru", 0.0, -7.78, 5.31], ["Ru", 1.34, -8.54, 7.43], ["Ru", 0.0, -7.77, 9.57], ["Ru", 1.36, -8.52, 11.69], ["Ru", -1.37, -5.45, 5.33], ["Ru", 0.0, -6.23, 7.45], ["Ru", 4.04, -14.77, 1.06], ["Ru", 5.38, -15.54, 3.19], ["Ru", 2.69, -12.44, -3.19], ["Ru", 4.04, -13.23, -1.05], ["Ru", 6.74, -14.77, 5.32], ["Ru", 8.09, -15.55, 7.44], ["Ru", 5.39, -12.45, 1.08], ["Ru", 6.73, -13.21, 3.19], ["Ru", 5.39, -12.44, 5.32], ["Ru", 6.74, -13.22, 7.45], ["Ru", 5.39, -12.43, 9.56], ["Ru", 6.74, -13.22, 11.7], ["Ru", 4.01, -10.1, -3.19], ["Ru", 5.36, -10.9, -1.04], ["Ru", 4.04, -10.11, 1.07], ["Ru", 5.38, -10.89, 3.21], ["Ru", 4.05, -10.11, 5.32], ["Ru", 5.39, -10.89, 7.45], ["Ru", 4.05, -10.1, 9.55], ["Ru", 5.39, -10.87, 11.69], ["Ru", 2.7, -7.77, -3.21], ["Ru", 4.02, -8.57, -1.07], ["Ru", 2.72, -7.77, 1.08], ["Ru", 4.03, -8.57, 3.21], ["Ru", 2.7, -7.78, 5.34], ["Ru", 4.04, -8.55, 7.45], ["Ru", 2.7, -7.77, 9.57], ["Ru", 4.04, -8.55, 11.69], ["Ru", 8.08, -17.09, 5.32], ["Ru", 9.42, -17.87, 7.45], ["Ru", 1.38, -5.44, 1.11], ["Ru", 2.7, -6.23, 3.21], ["Ru", 1.35, -5.44, 5.34], ["Ru", 2.69, -6.22, 7.45], ["Ru", 6.73, -14.77, 1.07], ["Ru", 8.08, -15.54, 3.19], ["Ru", -0.01, -3.11, 1.09], ["Ru", 1.35, -3.88, 3.19], ["Ru", 5.37, -12.48, -3.19], ["Ru", 6.73, -13.21, -1.06], ["Ru", 9.42, -14.77, 9.57], ["Ru", 0.0, -15.54, 3.17], ["Ru", 8.08, -12.44, 5.32], ["Ru", 9.43, -13.22, 7.44], ["Ru", 8.08, -12.44, 9.57], ["Ru", -1.34, -13.22, 3.17], ["Ru", 6.73, -10.14, 1.09], ["Ru", 8.09, -10.89, 3.21], ["Ru", 6.73, -10.12, 5.31], ["Ru", 8.08, -10.89, 7.44], ["Ru", 6.74, -10.11, 9.57], ["Ru", 8.07, -10.88, 11.69], ["Ru", 6.73, -10.11, 13.83], ["Ru", -2.7, -10.86, 7.43], ["Ru", 5.36, -7.76, -3.22], ["Ru", 5.36, -7.77, 1.11], ["Ru", 6.73, -8.56, 3.19], ["Ru", 5.38, -7.78, 5.32], ["Ru", 6.72, -8.56, 7.44], ["Ru", 5.38, -7.78, 9.58], ["Ru", 6.73, -8.55, 11.71], ["Ru", 5.38, -7.77, 13.83], ["Ru", -4.04, -8.55, 7.45], ["Ru", 4.03, -5.44, -3.2], ["Ru", 5.37, -6.19, -1.07], ["Ru", 4.03, -5.44, 1.06], ["Ru", 5.39, -6.22, 3.2], ["Ru", 4.04, -5.45, 5.32], ["Ru", 5.38, -6.23, 7.46], ["Ru", 4.04, -5.45, 9.58], ["Ru", 5.39, -6.22, 11.71], ["Ru", 9.43, -14.76, 5.32], ["Ru", 10.77, -15.54, 7.44], ["Ru", -2.67, -12.43, 5.28], ["Ru", 4.06, -3.9, -1.08], ["Ru", 2.71, -3.1, 1.07], ["Ru", 4.02, -3.92, 3.2], ["Ru", 2.7, -3.14, 5.32], ["Ru", 4.03, -3.9, 7.48], ["Ru", 8.08, -12.45, 1.08], ["Ru", 9.42, -13.23, 3.2], ["Ru", 1.34, -0.78, 1.06], ["Ru", 2.68, -1.57, 3.16], ["Ru", 8.1, -10.91, -1.03], ["Ru", -0.01, -17.1, 1.05], ["Ru", 6.73, -8.53, -5.35], ["Ru", 10.77, -12.44, 5.32], ["Ru", 1.34, -13.22, -1.06], ["Ru", 9.43, -10.1, 1.08], ["Ru", 10.77, -10.89, 3.19], ["Ru", 9.43, -10.12, 5.31], ["Ru", 10.77, -10.89, 7.45], ["Ru", 9.42, -10.14, 9.57], ["Ru", 0.0, -10.88, 3.19], ["Ru", 8.1, -7.75, -3.21], ["Ru", 9.46, -8.55, -1.05], ["Ru", 8.1, -7.76, 1.11], ["Ru", 9.43, -8.56, 3.21], ["Ru", 8.08, -7.78, 5.31], ["Ru", 9.41, -8.57, 7.42], ["Ru", 8.05, -7.77, 9.57], ["Ru", -1.36, -8.56, 3.21], ["Ru", 1.35, -14.78, 5.31], ["Ru", 8.1, -6.18, -1.07], ["Ru", 6.74, -5.45, 1.04], ["Ru", 8.08, -6.21, 3.21], ["Ru", 6.73, -5.48, 5.33], ["Ru", 8.08, -6.22, 7.45], ["Ru", 6.74, -5.45, 9.59], ["Ru", 8.08, -6.22, 11.7], ["Ru", 12.12, -14.78, 5.32], ["Ru", 2.69, -15.54, -1.07], ["Ru", 5.39, -3.12, 1.02], ["Ru", 6.74, -3.93, 3.16], ["Ru", 5.35, -3.12, 5.36], ["Ru", 6.72, -3.9, 7.49], ["Ru", 10.76, -12.43, 1.08], ["Ru", 12.12, -13.22, 3.2], ["Ru", -1.35, -10.09, 9.54], ["Ru", 9.44, -10.08, -3.15], ["Ru", 10.77, -10.89, -1.07], ["Ru", 12.11, -10.12, 5.31], ["Ru", 2.69, -10.9, -1.06], ["Ru", 10.78, -7.78, 1.07], ["Ru", 12.12, -8.56, 3.19], ["Ru", 10.77, -7.78, 5.33], ["Ru", 1.36, -8.56, -1.09], ["Ru", 9.43, -5.44, 1.05], ["Ru", 10.77, -6.23, 3.17], ["Ru", 9.43, -5.46, 5.31], ["Ru", 10.74, -6.23, 7.42], ["Ru", 9.4, -5.43, 9.58], ["Ru", -0.01, -6.21, 3.24], ["Ru", 2.69, -12.44, 9.58], ["Ru", 9.44, -3.9, 3.14], ["Ru", 9.4, -3.91, 7.47], ["Ru", 8.07, -3.1, 9.57], ["Ru", -1.36, -3.9, 3.21], ["Ru", 6.73, -0.74, 5.36], ["Ru", 8.08, -1.54, 7.48], ["Ru", 12.11, -10.11, 1.08], ["Ru", 13.46, -10.88, 3.19], ["Ru", 5.38, -17.1, 5.31], ["Ru", 12.12, -8.53, -1.05], ["Ru", 13.47, -7.77, 1.06], ["Ru", 4.04, -8.55, -5.33], ["Ru", 6.74, -14.77, 9.57], ["Ru", 13.47, -6.22, 3.17], ["Ru", 12.12, -5.46, 5.27], ["Ru", 2.71, -6.24, -1.07], ["Ru", 10.79, -3.09, 5.28], ["Ru", 4.06, -10.08, 13.82], ["Ru", 10.76, -1.53, 7.44], ["Ru", 14.81, -10.09, 1.06], ["Ru", 5.35, -10.89, -5.35], ["Ta", 0.0, -7.78, 1.07], ["Ta", 6.74, -8.52, -0.97], ["Ta", 6.73, -10.14, -3.28], ["Ta", 5.4, -1.56, 3.2], ["Ta", 8.06, -3.1, 5.3], ["Ta", 1.34, -3.89, -1.06]]}, "run_times": ["relaxations with the learned potential PET-MAD, and not DFT, 4 runs (192 atoms): 24 to 36 s each on 4 vCPUs (AMD EPYC, Intel Xeon).", "PBEsol relaxation, in VASP, 4 runs (192 atoms): 1,174 to 1,901 s each on 32 vCPUs (AMD EPYC).", "r²SCAN single point with optical matrix elements, in VASP, 6 runs (192 atoms): 1,785 to 4,017 s each on 32 vCPUs (AMD EPYC, Intel Xeon).", "PBEsol single point with optical matrix elements, in VASP, 6 runs (192 atoms): 1,512 to 3,972 s each on 32 vCPUs (AMD EPYC).", "LDA single point with optical matrix elements, in VASP, 6 runs (192 atoms): 1,938 to 4,496 s each on 32 vCPUs (AMD EPYC)."]}